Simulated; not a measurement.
{"material": "Zn0.67Mg0.33O with Si on 4.17% of the cation sites and compensating vacancies on 4.17% of the cation sites, stress-free", "series": ["Zn0.67Mg0.33O with n Si on cation sites and n cation vacancies, in a cell of 48 formula units, stress-free: the number n changes", "Zn0.67Mg0.33O with 2 X on cation sites and 2 cation vacancies, in a cell of 48 formula units, stress-free: the element X changes"], "method": "Plane-wave PAW DFT in our DFT code, with static nuclei, in a neutral periodic cell of 48 formula units, Zn28Mg16Si2O48. Structures were searched with the learned potential PET-MAD, which also proposed the steps, and relaxed on r²SCAN+rVV10's forces at the k-point (¼, ¼, ¼). Values in r²SCAN, PBEsol and LDA are each relaxed again in that functional, on its own lattice, and HSE06's are single points on the r²SCAN+rVV10 structures. Energies, gaps and charges are taken on four k-points that include Γ, after a search for lower electronic states, which also tries spin in the main method, and in the others if the gap is narrow. A gap is between the last filled and the first empty level there, a defect's included. The smooth cutoff is centred at 570 eV, or 510 eV in HSE06. The cell's size and c/a are free, and it keeps its hexagonal or cubic shape. The cations are in one fixed quasi-random arrangement. Coordinations are Hoppe's effective ones, with their weighted bond lengths. PET-MAD tried each compensating vacancy or guest anion on each site in turn, separately in each stress-free phase. The layered structure is the wurtzite's own cell, relaxed with each column's mean buckling held at zero, so it needn't be a minimum. Rock salt and zinc blende have a quasi-random arrangement of their own. Two cells' levels are lined up by the mean electrostatic potential at their O atoms. There is no vibrational, surface or interface energy.", "known_errors": ["The checks against measurements give mean differences, for r²SCAN+rVV10 unless another method is named. Our marks were set beforehand. A value's is in brackets, and changes between compositions or stresses have to be within 50% of their size, with 80% going the right way.", "The lattice constant a, against AlScN and GaScN films: 0.8% off on 13 values (mark 1%); the changes are 31% off; 9 of 9 go the right way. This met our marks.", "The ratio c/a, against AlScN, AlBN, GaScN and ZnMgO films: 0.9% off on 20 values (mark 1.5%); the changes are 33% off; 12 of 12 go the right way. This met our marks.", "The HSE06 gap, against AlScN, AlBN, AlYN and ZnMgO films: 12% off on 13 values (mark 10%); the changes are 39% off; 7 of 8 go the right way. This missed our marks.", "The dopant's share past which rock salt is lower than wurtzite, against where it first appears in films: 33% off on 4 values (mark 25%). This missed our marks. It's 49% against 35 to 40% in AlScN, 37% against 58% in ZnMgO, and 19% against 30% in AlCrN.", "Other dopants weren't checked, nor the effects of vacancies or strain.", "VASP's r²SCAN+rVV10 differs by 1% on 7 energies (of 339 meV per formula unit on average).", "In undoped crystals, on 33 energies (of 350 meV per formula unit on average), the differences from the RPA are 3% for r²SCAN+rVV10, 5% for r²SCAN, 9% for PBEsol, 6% for LDA and 4% for HSE06.", "A doped cell's stress-free phases are searched twice, the second time harder. So a lower form may remain.", "Another quasi-random arrangement of the dopants changed 36 energies between phases by 5% on average, and 27 meV per formula unit at most."], "energy_over_the_wurtzite_phase_meV_per_formula_unit": {"layered hexagonal (held flat)": {"r²SCAN+rVV10": 25.9, "r²SCAN": 38.1, "PBEsol": 36.5, "LDA": 26.8, "HSE06": 50.5, "methods_agree_on_the_sign": "yes"}, "rock salt": {"r²SCAN+rVV10": -17.5, "r²SCAN": 29.7, "PBEsol": 26.9, "LDA": -2.0, "HSE06": 74.8, "methods_agree_on_the_sign": "no"}, "zinc blende": {"r²SCAN+rVV10": 43.6, "r²SCAN": 42.9, "PBEsol": 38.8, "LDA": 39.8, "HSE06": 46.3, "methods_agree_on_the_sign": "yes"}}, "lowest_of_these": {"r²SCAN+rVV10": "rock salt", "r²SCAN": "wurtzite", "PBEsol": "wurtzite", "LDA": "rock salt or wurtzite (within 2 meV)", "HSE06": "wurtzite"}, "changes": {"from": "ZnO with Mg on 33.3% of the cation sites, stress-free", "the layered hexagonal (held flat) phase's energy over the wurtzite phase's, in meV per formula unit": {"r²SCAN+rVV10": -16.3, "r²SCAN": -15.6, "PBEsol": -18.8, "LDA": -23.1, "HSE06": -16.9, "methods_agree_on_the_sign": "yes"}, "the rock salt phase's energy over the wurtzite phase's, in meV per formula unit": {"r²SCAN+rVV10": -33.0, "r²SCAN": -35.3, "PBEsol": -46.0, "LDA": -52.8, "HSE06": -41.8, "methods_agree_on_the_sign": "yes"}, "the zinc blende phase's energy over the wurtzite phase's, in meV per formula unit": {"r²SCAN+rVV10": 15.2, "r²SCAN": 14.1, "PBEsol": 14.2, "LDA": 16.0, "HSE06": 12.7, "methods_agree_on_the_sign": "yes"}, "the wurtzite phase's gap, in eV": {"r²SCAN+rVV10": -0.28, "r²SCAN": -0.31, "PBEsol": -0.3, "LDA": -0.29, "HSE06": -0.37, "methods_agree_on_the_sign": "yes"}, "the wurtzite phase's last filled and first empty levels, in eV": {"HSE06": [0.54, 0.17]}}, "phases": {"wurtzite": {"search": "PET-MAD relaxed 171 starts, of which 161 kept this phase, and r²SCAN+rVV10 refined 6.", "r²SCAN+rVV10": {"a_A": 3.233, "c_A": 5.123, "c_over_a": 1.584, "mean_u": 0.3896, "least_and_most_buckling_of_a_column_A": [0.07, 0.78], "volume_per_cation_site_A3": 23.19, "by_element": {"Zn": {"coordination": 3.9, "bond_A": 1.967, "bader_charge_e": 1.28}, "Mg": {"coordination": 4.0, "bond_A": 1.961, "bader_charge_e": 1.74}, "Si": {"coordination": 3.9, "bond_A": 1.651, "bader_charge_e": 3.3}, "O": {"coordination": 3.6, "bond_A": 1.924, "bader_charge_e": -1.46}}}, "r²SCAN": {"a_A": 3.242, "c_A": 5.144}, "PBEsol": {"a_A": 3.241, "c_A": 5.149}, "LDA": {"a_A": 3.201, "c_A": 5.085}, "gap_eV": {"r²SCAN+rVV10": 1.75, "r²SCAN": 1.76, "PBEsol": 1.18, "LDA": 1.3, "HSE06": 2.97}, "lowest_sites_found": [{"what": "cation vacancy", "bonded_sites": ["O", "O", "O", "O"], "nearest_dopant_A": 3.2, "nearest_vacancy_A": 4.5}, {"what": "cation vacancy", "bonded_sites": ["O", "O", "O", "O"], "nearest_dopant_A": 3.2, "nearest_vacancy_A": 4.5}]}, "layered hexagonal (held flat)": {"r²SCAN+rVV10": {"a_A": 3.421, "c_A": 4.313, "c_over_a": 1.261, "mean_u": 0.5, "least_and_most_buckling_of_a_column_A": [0.0, 0.0], "volume_per_cation_site_A3": 21.86, "by_element": {"Zn": {"coordination": 4.6, "bond_A": 2.03, "bader_charge_e": 1.3}, "Mg": {"coordination": 4.7, "bond_A": 2.016, "bader_charge_e": 1.74}, "Si": {"coordination": 4.1, "bond_A": 1.694, "bader_charge_e": 3.29}, "O": {"coordination": 4.2, "bond_A": 1.987, "bader_charge_e": -1.48}}}, "r²SCAN": {"a_A": 3.43, "c_A": 4.327}, "PBEsol": {"a_A": 3.429, "c_A": 4.334}, "LDA": {"a_A": 3.39, "c_A": 4.274}, "gap_eV": {"r²SCAN+rVV10": 1.79, "r²SCAN": 1.84, "PBEsol": 1.27, "LDA": 1.38, "HSE06": 3.03}, "last_filled_and_first_empty_levels'_shifts_from_the_wurtzite_phase_eV": {"HSE06": [0.01, 0.07]}}, "rock salt": {"search": "PET-MAD relaxed 171 starts, of which 171 kept this phase, and r²SCAN+rVV10 refined 2.", "r²SCAN+rVV10": {"a_A": 4.217, "volume_per_cation_site_A3": 18.75, "by_element": {"Zn": {"coordination": 5.9, "bond_A": 2.114, "bader_charge_e": 1.33}, "Mg": {"coordination": 5.8, "bond_A": 2.091, "bader_charge_e": 1.75}, "Si": {"coordination": 5.9, "bond_A": 1.824, "bader_charge_e": 3.29}, "O": {"coordination": 5.4, "bond_A": 2.082, "bader_charge_e": -1.49}}}, "r²SCAN": {"a_A": 4.229}, "PBEsol": {"a_A": 4.232}, "LDA": {"a_A": 4.18}, "gap_eV": {"r²SCAN+rVV10": 2.51, "r²SCAN": 2.51, "PBEsol": 1.78, "LDA": 2.02, "HSE06": 3.72}, "last_filled_and_first_empty_levels'_shifts_from_the_wurtzite_phase_eV": {"HSE06": [-0.13, 0.62]}, "lowest_sites_found": [{"what": "cation vacancy", "bonded_sites": ["O", "O", "O", "O", "O", "O"], "nearest_dopant_A": 4.2, "nearest_vacancy_A": 7.3}, {"what": "cation vacancy", "bonded_sites": ["O", "O", "O", "O", "O", "O"], "nearest_dopant_A": 4.2, "nearest_vacancy_A": 7.3}]}, "zinc blende": {"search": "PET-MAD relaxed 171 starts, of which 171 kept this phase, and r²SCAN+rVV10 refined 18.", "r²SCAN+rVV10": {"a_A": 4.537, "volume_per_cation_site_A3": 23.35, "by_element": {"Zn": {"coordination": 3.8, "bond_A": 1.959, "bader_charge_e": 1.27}, "Mg": {"coordination": 3.9, "bond_A": 1.955, "bader_charge_e": 1.73}, "Si": {"coordination": 4.0, "bond_A": 1.651, "bader_charge_e": 3.3}, "O": {"coordination": 3.5, "bond_A": 1.918, "bader_charge_e": -1.46}}}, "r²SCAN": {"a_A": 4.551}, "PBEsol": {"a_A": 4.552}, "LDA": {"a_A": 4.495}, "gap_eV": {"r²SCAN+rVV10": 1.62, "r²SCAN": 1.67, "PBEsol": 1.12, "LDA": 1.22, "HSE06": 2.8}, "last_filled_and_first_empty_levels'_shifts_from_the_wurtzite_phase_eV": {"HSE06": [0.0, -0.17]}, "lowest_sites_found": [{"what": "cation vacancy", "bonded_sites": ["O", "O", "O", "O"], "nearest_dopant_A": 3.2, "nearest_vacancy_A": 4.5}, {"what": "cation vacancy", "bonded_sites": ["O", "O", "O", "O"], "nearest_dopant_A": 3.2, "nearest_vacancy_A": 4.5}]}}, "r²SCAN+rVV10_structure_of_the_wurtzite_phase": {"cell_A": [[9.7, 0.0, 0.0], [0.0, 11.201, 0.0], [0.0, 0.0, 10.246]], "fractional_positions": {"Zn": "0.0000 0.9995 0.9962; 0.1705 0.2488 0.0018; 0.0020 0.1665 0.2551; 0.9990 0.9959 0.5029; 0.1661 0.2565 0.5000; 0.0060 0.1659 0.7517; 0.1683 0.4159 0.7499; 0.1654 0.9212 0.2554; 0.9913 0.6612 0.7440; 0.1658 0.9110 0.7483; 0.3317 0.1687 0.2566; 0.5024 0.4169 0.2625; 0.5019 0.2516 0.5012; 0.3359 0.5001 0.0014; 0.4965 0.7537 0.9962; 0.5006 0.9204 0.2529; 0.5044 0.7456 0.5005; 0.5026 0.9099 0.7471; 0.8321 0.2435 0.0050; 0.6704 0.1690 0.2550; 0.6671 0.9990 0.5025; 0.8388 0.2570 0.5001; 0.6643 0.1695 0.7525; 0.6558 0.4991 0.0013; 0.8346 0.9196 0.2520; 0.6803 0.5069 0.5033; 0.8244 0.7436 0.4970; 0.8317 0.9106 0.7460", "Mg": "0.1684 0.4204 0.2545; 0.9959 0.5010 0.9878; 0.1623 0.7480 0.9933; 0.1608 0.7447 0.5000; 0.3315 0.0004 0.9980; 0.4982 0.2522 0.0039; 0.3342 0.9965 0.5040; 0.3345 0.1657 0.7497; 0.5049 0.4203 0.7445; 0.3327 0.6668 0.2521; 0.3311 0.5009 0.5024; 0.3355 0.6670 0.7499; 0.6668 0.0003 0.9964; 0.8362 0.4214 0.2634; 0.8347 0.7507 0.9874; 0.6630 0.6658 0.2197", "Si": "0.9994 0.6709 0.2476; 0.8334 0.4131 0.7573", "O": "0.0008 0.0001 0.1905; 0.1647 0.2537 0.1937; 0.0000 0.1634 0.4477; 0.1802 0.4128 0.4374; 0.9996 0.0019 0.6951; 0.1684 0.2502 0.6948; 0.0003 0.1680 0.9437; 0.1646 0.4174 0.9487; 0.9978 0.5287 0.1934; 0.1439 0.7354 0.1921; 0.9991 0.6825 0.4041; 0.1674 0.9127 0.4442; 0.9776 0.4829 0.7295; 0.1623 0.7422 0.6914; 0.9982 0.6655 0.9388; 0.1663 0.9141 0.9438; 0.3293 0.0007 0.1911; 0.5007 0.2498 0.1960; 0.3354 0.1632 0.4478; 0.5053 0.4219 0.4559; 0.3309 0.9995 0.6953; 0.5000 0.2514 0.6953; 0.3354 0.1667 0.9420; 0.4980 0.4149 0.9363; 0.3361 0.5011 0.1939; 0.4891 0.7565 0.1941; 0.3283 0.6666 0.4406; 0.5013 0.9177 0.4432; 0.3328 0.5000 0.6950; 0.4905 0.7517 0.6862; 0.3298 0.6672 0.9434; 0.4993 0.9204 0.9416; 0.6702 0.0012 0.1892; 0.8394 0.2568 0.1938; 0.6718 0.1672 0.4475; 0.8325 0.4155 0.4463; 0.6694 0.0051 0.6957; 0.8391 0.2705 0.7089; 0.6648 0.1686 0.9450; 0.8271 0.4120 0.9229; 0.6702 0.4904 0.1935; 0.8629 0.7419 0.1897; 0.6659 0.6652 0.4200; 0.8323 0.9151 0.4401; 0.6942 0.4730 0.7018; 0.8440 0.7527 0.6805; 0.6672 0.6682 0.0058; 0.8327 0.9173 0.9415"}}, "run_times": ["one phase's search with PET-MAD, and its r²SCAN+rVV10 relaxations in our DFT code, 6 runs (94 atoms): 224 to 1,984 s each on 8 vCPUs (AMD EPYC 9755, Intel Xeon).", "one route's r²SCAN+rVV10 relaxations and elastic bands in our DFT code, with starts and steps from PET-MAD (94 atoms): 675 s on 8 vCPUs (AMD EPYC 9755).", "r²SCAN+rVV10 single points in our DFT code, with a search for lower electronic states and Bader charges (94 atoms): 634 s on 8 vCPUs (AMD EPYC 9755).", "the phases, bands and saddle relaxed again in r²SCAN, in our DFT code, with steps from PET-MAD (94 atoms): 814 s on 8 vCPUs (AMD EPYC 9755).", "r²SCAN single points in our DFT code, with a search for lower electronic states (94 atoms): 159 s on 8 vCPUs (AMD EPYC 9755).", "the phases, bands and saddle relaxed again in PBEsol, in our DFT code, with steps from PET-MAD (94 atoms): 595 s on 8 vCPUs (AMD EPYC 9755).", "PBEsol single points in our DFT code, with a search for lower electronic states (94 atoms): 114 s on 8 vCPUs (AMD EPYC 9755).", "the phases, bands and saddle relaxed again in LDA, in our DFT code, with steps from PET-MAD (94 atoms): 596 s on 8 vCPUs (AMD EPYC 9755).", "LDA single points in our DFT code, with a search for lower electronic states (94 atoms): 93 s on 8 vCPUs (AMD EPYC 9755).", "HSE06 single points in our DFT code, with a search for lower electronic states (94 atoms): 41 s on one H100."]}